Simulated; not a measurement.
{"formula": "CsTm2Cu3Se5", "space_group": "Cmcm", "property": "effective masses", "method": {"name": "r²SCAN without spin–orbit coupling or phonons, as the bare bands' conductivity masses, averaged over each edge's carriers at 300 K", "program": "Our DFT code and BoltzTraP2 26.3.1", "known_error": "We have no test with 4f electrons in the core, and in our tests against HSE06 with spin–orbit coupling, r²SCAN's mean masses were 8% off for the electrons of 12 semiconductors and 13% off for the holes of nine, which were mostly too light."}, "notes": ["A carrier's mass is the harmonic mean over directions.", "The distance to the next band is the least at one k-point, among the states within 0.1 eV of the edge.", "Real 4f levels, which are left out, can lie within the gap, and then take the place of a band edge.", "Coordinates of k are in the reciprocal axes of the conventional cell.", "The remaining notes are on the crystal's structure and ground state.", "Tm is calculated as trivalent, with its 4f electrons held in the core, so their moment and levels are left out. Its PAW file is pslibrary's, regenerated with an added f projector that was set by agreement with VASP.", "Tm's empty 4f level may really lie below the conduction band, and narrow the gap.", "r²SCAN puts Cu's and Ag's filled d levels too high, so such a compound's gap is typically 0.6 to 1.1 eV too narrow, and can close."], "values": {"electron_mass_mₑ": 0.56, "electron_masses_by_direction_mₑ": {"along a": 0.24, "along b": 1.5, "along c": 1.7}, "electron_density_of_states_mass_mₑ": 0.8, "effective_density_of_conduction_states_at_300_K_per_cm3": 1.8e+19, "conduction_bottom_at": "zone-boundary point k = (0, 1, 0)", "distance_to_the_next_conduction_band_eV": 0.0, "hole_mass_mₑ": 1.1, "hole_masses_by_direction_mₑ": {"along a": 0.71, "along c": 1.1, "along b": 2.2}, "hole_density_of_states_mass_mₑ": 1.2, "effective_density_of_valence_states_at_300_K_per_cm3": 3.4e+19, "valence_top_at": "Γ", "distance_to_the_next_valence_band_eV": 0.02}, "structure": {"cell": {"a": 4.079, "b": 14.572, "c": 17.192}, "sites": [["Cs", "4c", 0, 0.0609, 0.25], ["Tm", "8f", 0, 0.1933, 0.5921], ["Cu", "4c", 0, 0.3446, 0.25], ["Cu", "8f", 0, 0.4186, 0.5322], ["Se", "4c", 0, 0.7626, 0.25], ["Se", "8f", 0, 0.169, 0.0688], ["Se", "8f", 0, 0.4366, 0.1122]], "relaxed_in": "r²SCAN", "starting_structure": "a measured one from the Crystallography Open Database"}, "ground_state": {"method": "r²SCAN", "program": "our DFT code", "energy_above_hull_meV_per_atom": 8, "magnetic_order_without_4f_moments": "none"}, "run_times": {"this_property": ["Our DFT code, r²SCAN single point with band energies, 6 runs (22 atoms, 20 k-points): from 15 s (bands at 40 k-points) to 2.0 min (bands at 320 k-points) on 16 vCPUs (AMD EPYC), summing to 6.5 min.", "BoltzTraP2, band interpolation and Boltzmann transport (22 atoms, 12 bands, 459 irreducible k-points): 24 s on 4 vCPUs (Intel Xeon).", "Together these used 1.8 vCPU-hours."]}}